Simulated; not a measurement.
{"formula": "B6P", "space_group": "R-3m", "property": "sound speeds, the Debye temperature, and rough estimates of the thermal conductivity", "method": {"name": "Christoffel's equation for sound, starting from the crystal as relaxed in SCAN", "program": "VASP 6.6.1", "run_in": "SCAN", "by_quantity": ["Debye temperature, longitudinal speed of sound, transverse speed of sound: SCAN, from the elastic constants"], "in_general": "The elastic constants, from strained cells in the ground state's own method, give the speeds and the Debye temperature. Cahill's model gives the conductivity of a glass, and Slack's formula a rough one for the crystal, with no scattering calculated and the anharmonicity guessed from Poisson's ratio. In our test on 51 measured crystals, with r²SCAN's elastic constants, Slack's was typically off by a factor of 2.6, either way. The ground state's own program gives the stresses. Our own scripts fit the elastic constants to them, and apply the published formulas."}, "structure": {"cell": {"a": 5.962, "c": 11.801}, "sites": [["B", "18h", 0.1047, 0.8953, 0.3826], ["B", "18h", 0.1556, 0.8444, 0.5284], ["P", "6c", 0, 0, 0.0948]], "relaxed_in": "SCAN", "starting_structure": "a calculated one from the Materials Project"}, "values": {"longitudinal_sound_speed_of_a_polycrystal_in_km/s": 13.64, "shear_sound_speed_of_a_polycrystal_in_km/s": 8.89, "Debye_mean_of_the_sound_speeds_in_km/s": 9.75, "highest_sound_speed_in_any_direction_in_km/s": 13.96, "lowest_sound_speed_in_any_direction_in_km/s": 8.67, "acoustic_impedance_of_a_polycrystal_in_MRayl": 35.8, "Debye_temperature_from_the_elastic_constants_in_K": 1413, "least_lattice_thermal_conductivity_at_300_K_by_Cahill's_model_in_W/(m_K)": 1.8, "lattice_thermal_conductivity_at_300_K_by_Slack's_formula_in_W/(m_K)": 139.2}, "notes_on_the_results": {"notes": ["Sound, from the elastic constants by VASP's SCAN: in a polycrystal 13.64 km/s lengthwise and 8.89 in shear, from a bulk modulus of 212 GPa, a shear modulus of 208 GPa and a density of 2.63 g/cm³. Its acoustic impedance is 35.8 MRayl.", "The three waves' speeds in km/s are 13.87, 9.14 and 8.79 along a; 12.89, 9.01 and 9.01 along c. Over all directions they range from 8.67 to 13.96.", "Debye temperature: 1413 K, from a mean speed of 9.75 km/s, which is over the single crystal's directions and weights the slowest waves most.", "Cahill's model gives 1.80 W/(m K) at 300 K for the conductivity that its lattice would have as a glass, which is roughly the least that it could have.", "Slack's formula gives 140 W/(m K) at 300 K, for 14 atoms in the primitive cell and a Grüneisen parameter of 1.05, which is only guessed from Poisson's ratio, 0.13. No scattering of phonons was calculated."]}, "run_times": {"this_calculation": ["The learned potential PET-OMat, finite-difference Hessian to precondition DFT's relaxation, 4 runs (14 atoms): 8 to 11 s each on 4 vCPUs (AMD EPYC), summing to 38 s.", "VASP, SCAN relaxation in a fixed cell for the elastic constants, 4 runs (14 atoms, 175 k-points, 3 steps): 80 s to 2.1 min each on 16 vCPUs, summing to 6.6 min.", "Together these used 1.8 vCPU-hours."]}}